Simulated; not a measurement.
{"material": "Nb₃Sn on AlGaAs₂(110)", "family": "metallic compounds on III–V and II–VI semiconductors", "design": {"semiconductor": "AlGaAs2", "face": "(110)", "contact": "Nb3Sn"}, "name": "Nb₃Sn on AlGaAs₂(110)", "semiconductor": "AlGaAs2", "semiconductor_face": "(110)", "contact": "Nb3Sn", "contact_structure": "relaxed from COD 1523423", "contact_space_group": "Pm-3n", "spin": "none, so any magnetic order is left out", "terminating_element": null, "segregated_element": null, "method": "Periodic cells of alternating semiconductor and contact, each with two interfaces and its own orientation of the contact, which takes the strain. The learned potential PET-MAD chose each cell's endings and arrangement. Our DFT code then relaxed all but the semiconductor's middle in r²SCAN (PAW, 480 eV). A barrier joins r²SCAN's Fermi level to the bulk's HSE06 band edges through the electrostatic potential in that middle, with spin–orbit coupling in the valence edge. It and the interface energy are means of the cell's two interfaces. The interface energy is against the bulk semiconductor and the strained contact, whose strain energy is the learned potential's, at the chemical potentials given, which are in the middle of any range that is left free, and against the pure element for any added atoms. That with no reservoir has each cell at the potentials that favour it least, of those that the two crystals allow with the difference between the two mixed elements held as given. A relaxation has settled once its forces are under 0.12 eV/Å and the next step promises under 0.03 eV, or once they are under 0.35 eV/Å and two steps have gained under 0.03 eV.", "check_against_measurements": {"summary": "This method failed its comparison with measurements on such contacts. Against 47 published barriers of cleanly laid contacts on III–V crystals, nearly all pure metals and two on an antimony-covered face, it was 0.30 eV off (root mean square), and 0.19 eV too low on average. The difference between two contacts on one crystal was 0.22 eV off, which is worse than the 0.17 eV of predicting none, though the difference between two semiconductors under one metal did beat that. These compounds, the ordered alloys and interface energies are unchecked. So these values are this method's, and aren't known to be a real contact's.", "properties": {}}, "notes": ["arsenic's chemical potential is against its layers as r²SCAN relaxed them, which lie much further apart than in grey arsenic", "every interface is clean and at 0 K; the search lets the outer 3 to 4 Å of each crystal mix, which for a reactive metal can take up most or all of the contact, as that may be only 11 Å thick", "the search is short and can miss the lowest arrangement, and the barriers have no image lowering or band bending", "the k-mesh is shifted to leave out the zone's centre, so states at a band's very edge aren't sampled; a negative barrier means that the Fermi level lies in the band, and its size is rough", "VASP supplied the band edges' small steps from the k-mesh to the true extrema, and the spin–orbit shift", "the two mixed elements' chemical potentials differ as the energies of formation of AlAs and GaAs do, or as nearly as the contact allows", "AlGaAs₂ is an ordered crystal, which stands for the alloy with equal parts", "a parent compound's calculated gap is 0.2 to 0.4 eV too narrow, so this crystal's is probably narrower than the real alloy's"], "caution": "Some of these results are doubtful; see the notes after them.", "electron_barrier_eV": 0.85, "hole_barrier_eV": 0.89, "hse06_band_gap_eV": 1.74, "interface_energy_J_per_m2": 0.82, "interface_energy_with_no_reservoir_J_per_m2": 1.02, "values_are": "means over the cells", "cells_without_a_result": 0, "barrier_standard_error_eV": 0.1, "barrier_standard_error_is": "from the 0.14 eV by which such a contact's cells usually scatter", "chemical_potentials_against_the_elements_eV": {"Al": -0.79, "Ga": -0.45, "As": -0.45, "Nb": -0.17, "Sn": -0.51}, "cells": [{"contact_face": "(210)", "contact_strains_percent": [6.8, 1.6], "area_angstrom2": 68.3, "formula": "Al17As39Ga18Nb36Sn11", "electron_barrier_eV": 0.75, "hole_barrier_eV": 0.99, "interface_energy_J_per_m2": 0.78, "k_mesh": [6, 2, 1], "largest_force_eV_per_angstrom": 0.209, "relaxation_settled": true, "thickest_mixed_layer_angstrom": 1.1, "contact_atoms": 47, "contact_atoms_over_3.6_angstrom_from_the_semiconductors": 27, "structure_from_the_learned_potential": {"lattice_angstrom": [[0.0, 5.667, 0.0], [-12.044, 0.0, 0.0], [-5.313, -2.187, 38.043]], "species": ["Nb", "Sn", "Nb", "Nb", "Nb", "Nb", "Nb", "Sn", "Nb", "Sn", "Nb", "Nb", "Nb", "Nb", "As", "As", "As", "As", "As", "As", "Ga", "Ga", "Ga", "Al", "Al", "Al", "As", "As", "As", "Ga", "As", "Ga", "As", "Ga", "As", "Al", "Al", "Al", "As", "As", "As", "Ga", "As", "Ga", "As", "Ga", "As", "Al", "Al", "Al", "As", "As", "As", "Ga", "As", "Ga", "As", "Ga", "As", "Al", "Al", "Al", "As", "As", "As", "Ga", "As", "Ga", "As", "Ga", "As", "As", "As", "As", "Al", "Al", "Al", "Ga", "Ga", "As", "Ga", "As", "As", "As", "Nb", "As", "As", "Al", "Al", "Nb", "Nb", "Nb", "Sn", "Nb", "Nb", "Nb", "Sn", "Nb", "Nb", "Sn", "Nb", "Nb", "Nb", "Nb", "Sn", "Nb", "Nb", "Nb", "Nb", "Sn", "Nb", "Nb", "Sn", "Nb", "Nb", "Nb", "Nb", "Sn", "Nb", "Nb", "Sn"], "cartesian_positions_angstrom": [[-2.088, 4.51, -15.551], [-0.959, 1.67, -15.057], [-6.928, 3.282, -14.914], [-10.074, 1.744, -14.97], [-7.018, 0.465, -14.863], [-3.927, 1.874, -14.833], [-11.795, 4.565, -14.506], [-4.467, 4.833, -13.995], [-9.47, 4.719, -13.248], [-8.424, 1.962, -12.734], [-2.034, 2.976, -12.722], [-2.02, 5.827, -12.701], [-5.541, 2.33, -12.59], [-11.343, 1.586, -12.54], [-6.993, 4.689, -12.454], [-11.837, 4.301, -11.905], [-3.907, 4.081, -11.44], [-1.968, 1.571, -10.279], [-10.055, 1.42, -10.124], [-6.037, 1.528, -10.078], [-7.984, 5.665, -10.075], [-0.031, 5.749, -9.847], [-4.031, 5.878, -9.796], [-10.024, 2.806, -8.07], [-2.012, 2.812, -8.069], [-6.029, 2.846, -8.023], [-8.035, 4.232, -8.064], [-0.011, 4.2, -7.999], [-3.995, 4.242, -7.98], [-8.029, 0.0, -6.022], [-10.037, 1.422, -6.022], [-4.015, 0.0, -6.022], [-6.022, 1.422, -6.022], [0.0, 0.0, -6.022], [-2.007, 1.422, -6.022], [-10.037, 2.833, -4.015], [-6.022, 2.833, -4.015], [-2.007, 2.833, -4.015], [-8.029, 4.245, -4.015], [-4.015, 4.245, -4.015], [0.0, 4.245, -4.015], [-8.029, 0.0, -2.007], [-10.037, 1.422, -2.007], [-4.015, 0.0, -2.007], [-6.022, 1.422, -2.007], [0.0, 0.0, -2.007], [-2.007, 1.422, -2.007], [-10.037, 2.833, 0.0], [-6.022, 2.833, 0.0], [-2.007, 2.833, 0.0], [-8.029, 4.245, 0.0], [-4.015, 4.245, 0.0], [0.0, 4.245, 0.0], [-8.029, 0.0, 2.007], [-10.037, 1.422, 2.007], [-4.015, 0.0, 2.007], [-6.022, 1.422, 2.007], [0.0, 0.0, 2.007], [-2.007, 1.422, 2.007], [-10.037, 2.833, 4.015], [-6.022, 2.833, 4.015], [-2.007, 2.833, 4.015], [-8.029, 4.245, 4.015], [-4.015, 4.245, 4.015], [0.0, 4.245, 4.015], [-8.029, 0.0, 6.022], [-10.037, 1.422, 6.022], [-4.015, 0.0, 6.022], [-6.022, 1.422, 6.022], [0.0, 0.0, 6.022], [-2.007, 1.422, 6.022], [-3.937, 4.151, 7.909], [-8.074, 4.219, 8.004], [-0.031, 4.281, 8.077], [-6.016, 2.888, 7.959], [-10.113, 2.836, 8.067], [-1.941, 2.719, 8.164], [-3.858, 5.692, 9.738], [-8.172, 5.85, 9.788], [-5.962, 1.419, 9.943], [-0.033, 5.66, 10.132], [-10.109, 1.595, 10.218], [-2.016, 1.462, 10.397], [-3.836, 4.077, 11.63], [-6.112, 5.203, 11.776], [-8.63, 4.868, 12.037], [-0.031, 3.879, 12.078], [-5.531, 2.256, 12.335], [-9.665, 2.193, 12.767], [-2.552, 2.53, 13.156], [-4.331, 5.54, 13.806], [-10.366, 5.132, 13.835], [-1.367, 5.507, 13.808], [-7.345, 0.88, 13.957], [-7.401, 3.706, 13.979], [-0.145, 2.506, 14.374], [-4.931, 2.554, 15.083], [-9.807, 2.417, 15.535], [-2.483, 3.885, 16.043], [-8.644, 5.209, 16.23], [-5.625, 5.305, 16.123], [-11.637, 5.264, 16.167], [-2.595, 1.082, 16.133], [-7.437, 2.361, 16.726], [-0.167, 2.424, 17.304], [-4.974, 2.384, 17.964], [-0.776, 5.255, 18.403], [-9.848, 1.006, 18.502], [-9.841, 3.805, 18.506], [-3.754, 5.218, 18.411], [-6.767, 5.238, 18.499], [-2.602, 2.396, 18.986], [-7.419, 2.401, 19.604], [-0.2, 2.429, 20.24], [-8.095, 5.232, 20.715], [-5.011, 0.983, 20.72], [-5.002, 3.801, 20.721], [-11.067, 5.238, 20.828], [-2.007, 5.248, 20.808], [-9.867, 2.379, 21.231], [-2.612, 2.417, 21.915]]}, "structure_relaxed_in_r2scan": {"lattice_angstrom": [[0.0, 5.667, 0.0], [-12.044, 0.0, 0.0], [-5.325, -2.221, 38.069]], "species": ["Nb", "Sn", "Nb", "Nb", "Nb", "Nb", "Nb", "Sn", "Nb", "Sn", "Nb", "Nb", "Nb", "Nb", "As", "As", "As", "As", "As", "As", "Ga", "Ga", "Ga", "Al", "Al", "Al", "As", "As", "As", "Ga", "As", "Ga", "As", "Ga", "As", "Al", "Al", "Al", "As", "As", "As", "Ga", "As", "Ga", "As", "Ga", "As", "Al", "Al", "Al", "As", "As", "As", "Ga", "As", "Ga", "As", "Ga", "As", "Al", "Al", "Al", "As", "As", "As", "Ga", "As", "Ga", "As", "Ga", "As", "As", "As", "As", "Al", "Al", "Al", "Ga", "Ga", "As", "Ga", "As", "As", "As", "Nb", "As", "As", "Al", "Al", "Nb", "Nb", "Nb", "Sn", "Nb", "Nb", "Nb", "Sn", "Nb", "Nb", "Sn", "Nb", "Nb", "Nb", "Nb", "Sn", "Nb", "Nb", "Nb", "Nb", "Sn", "Nb", "Nb", "Sn", "Nb", "Nb", "Nb", "Nb", "Sn", "Nb", "Nb", "Sn"], "cartesian_positions_angstrom": [[-2.126, 4.499, -15.573], [-0.949, 1.711, -15.093], [-6.952, 3.334, -14.953], [-10.056, 1.792, -14.975], [-7.055, 0.531, -14.922], [-3.935, 1.998, -14.802], [-11.849, 4.598, -14.579], [-4.534, 4.94, -14.008], [-9.579, 4.799, -13.29], [-8.395, 2.036, -12.734], [-2.053, 3.016, -12.76], [-2.045, 5.868, -12.77], [-5.565, 2.539, -12.528], [-11.31, 1.573, -12.521], [-7.165, 4.652, -12.433], [-11.829, 4.354, -11.967], [-3.91, 4.212, -11.48], [-1.956, 1.58, -10.257], [-10.033, 1.419, -10.089], [-6.032, 1.512, -10.09], [-7.983, 5.678, -10.014], [-0.028, 5.725, -9.872], [-4.006, 5.911, -9.756], [-10.03, 2.814, -8.065], [-2.001, 2.81, -8.069], [-6.018, 2.838, -8.039], [-8.028, 4.222, -8.037], [-0.007, 4.205, -7.982], [-3.988, 4.232, -7.967], [-8.029, 0.0, -6.022], [-10.037, 1.422, -6.022], [-4.015, 0.0, -6.022], [-6.022, 1.422, -6.022], [0.0, 0.0, -6.022], [-2.007, 1.422, -6.022], [-10.037, 2.833, -4.015], [-6.022, 2.833, -4.015], [-2.007, 2.833, -4.015], [-8.029, 4.245, -4.015], [-4.015, 4.245, -4.015], [0.0, 4.245, -4.015], [-8.029, 0.0, -2.007], [-10.037, 1.422, -2.007], [-4.015, 0.0, -2.007], [-6.022, 1.422, -2.007], [0.0, 0.0, -2.007], [-2.007, 1.422, -2.007], [-10.037, 2.833, 0.0], [-6.022, 2.833, 0.0], [-2.007, 2.833, 0.0], [-8.029, 4.245, 0.0], [-4.015, 4.245, 0.0], [0.0, 4.245, 0.0], [-8.029, 0.0, 2.007], [-10.037, 1.422, 2.007], [-4.015, 0.0, 2.007], [-6.022, 1.422, 2.007], [0.0, 0.0, 2.007], [-2.007, 1.422, 2.007], [-10.037, 2.833, 4.015], [-6.022, 2.833, 4.015], [-2.007, 2.833, 4.015], [-8.029, 4.245, 4.015], [-4.015, 4.245, 4.015], [0.0, 4.245, 4.015], [-8.029, 0.0, 6.022], [-10.037, 1.422, 6.022], [-4.015, 0.0, 6.022], [-6.022, 1.422, 6.022], [0.0, 0.0, 6.022], [-2.007, 1.422, 6.022], [-3.95, 4.148, 7.905], [-8.083, 4.23, 8.008], [-0.027, 4.29, 8.07], [-6.035, 2.894, 7.963], [-10.114, 2.838, 8.069], [-1.939, 2.729, 8.154], [-3.856, 5.686, 9.745], [-8.159, 5.87, 9.796], [-5.94, 1.403, 9.894], [0.001, 5.645, 10.157], [-10.107, 1.61, 10.211], [-1.99, 1.443, 10.345], [-3.86, 4.036, 11.612], [-6.071, 5.201, 11.747], [-8.593, 5.087, 12.127], [-0.07, 3.843, 12.062], [-5.561, 2.272, 12.28], [-9.606, 2.118, 12.798], [-2.471, 2.495, 13.043], [-4.225, 5.58, 13.774], [-10.377, 5.057, 13.867], [-1.299, 5.499, 13.843], [-7.289, 0.933, 14.038], [-7.327, 3.757, 13.993], [-0.085, 2.509, 14.402], [-4.824, 2.555, 15.043], [-9.756, 2.394, 15.562], [-2.445, 3.908, 16.096], [-8.634, 5.216, 16.254], [-5.584, 5.322, 16.044], [-11.604, 5.299, 16.183], [-2.527, 1.078, 16.16], [-7.425, 2.371, 16.685], [-0.13, 2.448, 17.328], [-4.963, 2.395, 17.938], [-0.796, 5.273, 18.438], [-9.824, 1.007, 18.535], [-9.827, 3.829, 18.532], [-3.762, 5.247, 18.405], [-6.77, 5.295, 18.532], [-2.618, 2.424, 18.965], [-7.422, 2.439, 19.596], [-0.19, 2.49, 20.263], [-8.108, 5.287, 20.699], [-5.048, 0.988, 20.701], [-5.033, 3.823, 20.691], [-11.082, 5.277, 20.838], [-2.03, 5.251, 20.826], [-9.894, 2.394, 21.238], [-2.658, 2.42, 21.894]]}}, {"contact_face": "(100)", "contact_strains_percent": [6.8, 0.9], "area_angstrom2": 91.0, "formula": "Al28As61Ga31Nb45Sn14", "electron_barrier_eV": 0.95, "hole_barrier_eV": 0.79, "interface_energy_J_per_m2": 0.87, "k_mesh": [6, 2, 1], "largest_force_eV_per_angstrom": 0.085, "relaxation_settled": true, "thickest_mixed_layer_angstrom": 1.7, "contact_atoms": 59, "contact_atoms_over_3.6_angstrom_from_the_semiconductors": 34, "structure_from_the_learned_potential": {"lattice_angstrom": [[0.0, 5.667, 0.0], [-16.059, 0.0, 0.0], [0.387, -0.024, 42.721]], "species": ["Sn", "Nb", "Nb", "Nb", "Nb", "Sn", "Nb", "Sn", "Nb", "Nb", "Nb", "Nb", "Nb", "Sn", "Nb", "Sn", "Nb", "Nb", "Nb", "Nb", "Sn", "As", "As", "As", "As", "As", "Ga", "Ga", "Ga", "Ga", "As", "Al", "Al", "Al", "Al", "As", "As", "As", "As", "As", "As", "As", "Ga", "Ga", "Ga", "Ga", "Al", "Al", "Al", "Al", "As", "As", "As", "As", "Ga", "As", "Ga", "As", "Ga", "As", "Ga", "As", "Al", "Al", "Al", "Al", "As", "As", "As", "As", "Ga", "As", "Ga", "As", "Ga", "As", "Ga", "As", "Al", "Al", "Al", "Al", "As", "As", "As", "As", "Ga", "As", "Ga", "As", "Ga", "As", "Ga", "As", "Al", "Al", "Al", "Al", "As", "As", "As", "As", "Ga", "As", "Ga", "As", "Ga", "As", "Ga", "As", "As", "As", "As", "As", "Al", "Al", "Al", "Al", "Ga", "Ga", "Ga", "Ga", "As", "As", "As", "As", "As", "As", "Al", "Al", "As", "Al", "Al", "As", "Ga", "As", "Ga", "As", "Ga", "As", "Nb", "Nb", "Nb", "Sn", "Sn", "Nb", "Nb", "Nb", "Nb", "Nb", "Nb", "As", "Nb", "Nb", "Nb", "Sn", "Sn", "Sn", "Nb", "Nb", "Nb", "Nb", "Nb", "Nb", "Nb", "Nb", "Nb", "Nb", "Nb", "Nb", "Nb", "Nb", "Nb", "Sn", "Sn", "Sn", "Nb", "Nb", "Nb"], "cartesian_positions_angstrom": [[-13.366, 1.924, -18.779], [-6.745, 4.793, -18.769], [-3.942, 4.759, -18.754], [-9.306, 4.785, -18.777], [-12.086, 4.752, -18.79], [-2.653, 1.938, -18.711], [-14.673, 4.748, -18.741], [-8.019, 1.959, -18.711], [-1.361, 4.762, -18.722], [-10.687, 1.944, -17.17], [-5.351, 1.931, -17.169], [0.031, 1.903, -17.027], [-13.415, 0.435, -16.318], [-5.365, 4.755, -16.273], [-13.377, 3.376, -16.283], [-10.705, 4.769, -16.284], [-2.616, 0.448, -16.244], [-8.04, 0.519, -16.185], [-8.035, 3.424, -16.178], [-2.647, 3.369, -16.178], [0.034, 4.71, -16.173], [-4.104, 1.888, -14.586], [-12.053, 1.898, -14.609], [-9.522, 1.985, -14.504], [-6.576, 1.96, -14.473], [-1.248, 1.849, -14.457], [-14.792, 1.792, -14.353], [-3.262, 5.011, -14.007], [-12.998, 4.978, -14.012], [-8.042, 4.998, -13.943], [-16.008, 4.477, -12.21], [-10.021, 2.814, -12.115], [-6.074, 2.793, -12.092], [-1.764, 2.862, -12.096], [-14.232, 2.79, -12.023], [-12.106, 4.144, -11.948], [-3.966, 4.106, -11.927], [-8.037, 4.215, -11.745], [-1.945, 1.401, -10.102], [-10.08, 1.415, -10.088], [-5.984, 1.4, -10.075], [-14.097, 1.39, -10.02], [0.008, 5.569, -10.054], [-3.95, 5.67, -10.026], [-12.099, 5.665, -10.02], [-8.039, 5.755, -9.875], [-1.991, 2.804, -8.057], [-5.993, 2.837, -8.04], [-10.064, 2.832, -8.041], [-14.064, 2.82, -8.029], [-3.992, 4.241, -8.03], [-12.055, 4.24, -8.023], [-0.005, 4.221, -8.011], [-8.03, 4.22, -7.994], [-12.044, 0.0, -6.022], [-14.051, 1.422, -6.022], [-8.029, 0.0, -6.022], [-10.037, 1.422, -6.022], [-4.015, 0.0, -6.022], [-6.022, 1.422, -6.022], [0.0, 0.0, -6.022], [-2.007, 1.422, -6.022], [-14.051, 2.833, -4.015], [-10.037, 2.833, -4.015], [-6.022, 2.833, -4.015], [-2.007, 2.833, -4.015], [-12.044, 4.245, -4.015], [-8.029, 4.245, -4.015], [-4.015, 4.245, -4.015], [0.0, 4.245, -4.015], [-12.044, 0.0, -2.007], [-14.051, 1.422, -2.007], [-8.029, 0.0, -2.007], [-10.037, 1.422, -2.007], [-4.015, 0.0, -2.007], [-6.022, 1.422, -2.007], [0.0, 0.0, -2.007], [-2.007, 1.422, -2.007], [-14.051, 2.833, 0.0], [-10.037, 2.833, 0.0], [-6.022, 2.833, 0.0], [-2.007, 2.833, 0.0], [-12.044, 4.245, 0.0], [-8.029, 4.245, 0.0], [-4.015, 4.245, 0.0], [0.0, 4.245, 0.0], [-12.044, 0.0, 2.007], [-14.051, 1.422, 2.007], [-8.029, 0.0, 2.007], [-10.037, 1.422, 2.007], [-4.015, 0.0, 2.007], [-6.022, 1.422, 2.007], [0.0, 0.0, 2.007], [-2.007, 1.422, 2.007], [-14.051, 2.833, 4.015], [-10.037, 2.833, 4.015], [-6.022, 2.833, 4.015], [-2.007, 2.833, 4.015], [-12.044, 4.245, 4.015], [-8.029, 4.245, 4.015], [-4.015, 4.245, 4.015], [0.0, 4.245, 4.015], [-12.044, 0.0, 6.022], [-14.051, 1.422, 6.022], [-8.029, 0.0, 6.022], [-10.037, 1.422, 6.022], [-4.015, 0.0, 6.022], [-6.022, 1.422, 6.022], [0.0, 0.0, 6.022], [-2.007, 1.422, 6.022], [-8.024, 4.248, 8.01], [-12.064, 4.241, 8.011], [-0.013, 4.219, 8.042], [-4.0, 4.239, 8.057], [-10.046, 2.857, 8.022], [-6.011, 2.846, 8.032], [-14.075, 2.821, 8.027], [-1.999, 2.796, 8.046], [-8.059, 5.759, 9.934], [-12.039, 5.752, 9.944], [-4.032, 5.688, 10.056], [-16.024, 5.516, 10.132], [-14.1, 1.384, 10.023], [-10.048, 1.476, 10.045], [-1.96, 1.331, 10.046], [-6.02, 1.447, 10.069], [-8.121, 4.244, 11.804], [-12.008, 4.211, 11.801], [-1.914, 2.876, 11.917], [-14.064, 2.87, 11.951], [-4.053, 4.175, 12.043], [-6.162, 2.812, 12.113], [-10.052, 2.732, 12.191], [-16.027, 4.334, 12.343], [-12.316, 4.888, 14.074], [-12.959, 1.835, 14.041], [-8.33, 4.849, 14.122], [-7.519, 1.812, 14.083], [-3.135, 4.82, 14.177], [-2.256, 1.793, 14.12], [-10.213, 1.923, 14.861], [-15.63, 1.872, 14.908], [-4.951, 2.07, 15.018], [-15.752, 4.698, 16.136], [-10.31, 4.761, 16.162], [-13.05, 3.324, 16.278], [-7.519, 3.325, 16.309], [-2.406, 3.325, 16.342], [-13.12, 0.468, 16.32], [-7.459, 0.453, 16.357], [-2.349, 0.463, 16.374], [-5.008, 4.615, 16.388], [-15.685, 1.883, 17.399], [-10.283, 1.927, 17.403], [-4.939, 1.845, 17.468], [-12.977, 1.912, 18.838], [-7.641, 1.912, 18.88], [-2.268, 1.899, 18.904], [-14.305, 4.736, 18.781], [-8.932, 4.74, 18.794], [-3.599, 4.721, 18.804], [-0.988, 4.732, 18.83], [-11.69, 4.736, 18.788], [-6.308, 4.732, 18.821], [-15.652, 1.895, 20.18], [-10.313, 1.912, 20.149], [-4.955, 1.901, 20.207], [-12.987, 3.338, 21.403], [-7.633, 3.354, 21.437], [-2.271, 3.338, 21.453], [-12.991, 0.469, 21.399], [-7.629, 0.475, 21.444], [-2.268, 0.462, 21.458], [-15.656, 4.729, 21.401], [-10.309, 4.745, 21.37], [-4.946, 4.737, 21.41], [-15.664, 1.893, 22.733], [-10.293, 1.914, 22.7], [-4.953, 1.906, 22.743]]}, "structure_relaxed_in_r2scan": {"lattice_angstrom": [[0.0, 5.667, 0.0], [-16.059, 0.0, 0.0], [0.463, -0.087, 42.717]], "species": ["Sn", "Nb", "Nb", "Nb", "Nb", "Sn", "Nb", "Sn", "Nb", "Nb", "Nb", "Nb", "Nb", "Sn", "Nb", "Sn", "Nb", "Nb", "Nb", "Nb", "Sn", "As", "As", "As", "As", "As", "Ga", "Ga", "Ga", "Ga", "As", "Al", "Al", "Al", "Al", "As", "As", "As", "As", "As", "As", "As", "Ga", "Ga", "Ga", "Ga", "Al", "Al", "Al", "Al", "As", "As", "As", "As", "Ga", "As", "Ga", "As", "Ga", "As", "Ga", "As", "Al", "Al", "Al", "Al", "As", "As", "As", "As", "Ga", "As", "Ga", "As", "Ga", "As", "Ga", "As", "Al", "Al", "Al", "Al", "As", "As", "As", "As", "Ga", "As", "Ga", "As", "Ga", "As", "Ga", "As", "Al", "Al", "Al", "Al", "As", "As", "As", "As", "Ga", "As", "Ga", "As", "Ga", "As", "Ga", "As", "As", "As", "As", "As", "Al", "Al", "Al", "Al", "Ga", "Ga", "Ga", "Ga", "As", "As", "As", "As", "As", "As", "Al", "Al", "As", "Al", "Al", "As", "Ga", "As", "Ga", "As", "Ga", "As", "Nb", "Nb", "Nb", "Sn", "Sn", "Nb", "Nb", "Nb", "Nb", "Nb", "Nb", "As", "Nb", "Nb", "Nb", "Sn", "Sn", "Sn", "Nb", "Nb", "Nb", "Nb", "Nb", "Nb", "Nb", "Nb", "Nb", "Nb", "Nb", "Nb", "Nb", "Nb", "Nb", "Sn", "Sn", "Sn", "Nb", "Nb", "Nb"], "cartesian_positions_angstrom": [[-13.383, 1.934, -18.81], [-6.754, 4.838, -18.747], [-3.962, 4.777, -18.742], [-9.335, 4.826, -18.753], [-12.111, 4.757, -18.765], [-2.68, 1.946, -18.712], [-14.706, 4.75, -18.775], [-8.043, 2.005, -18.717], [-1.351, 4.772, -18.707], [-10.73, 1.972, -17.145], [-5.372, 1.939, -17.162], [0.053, 1.909, -16.921], [-13.435, 0.456, -16.32], [-5.363, 4.767, -16.266], [-13.407, 3.358, -16.292], [-10.72, 4.797, -16.26], [-2.636, 0.439, -16.227], [-8.04, 0.568, -16.173], [-8.039, 3.477, -16.152], [-2.639, 3.399, -16.187], [0.038, 4.73, -16.148], [-4.105, 1.927, -14.587], [-12.071, 1.942, -14.56], [-9.526, 2.043, -14.51], [-6.59, 2.036, -14.47], [-1.271, 1.879, -14.452], [-14.824, 1.669, -14.244], [-3.324, 5.012, -14.006], [-12.71, 5.037, -14.063], [-8.019, 5.122, -13.904], [-16.023, 4.486, -12.21], [-10.004, 2.82, -12.119], [-6.08, 2.801, -12.096], [-1.778, 2.875, -12.085], [-14.247, 2.801, -12.026], [-12.097, 4.126, -11.939], [-3.976, 4.105, -11.913], [-8.033, 4.229, -11.738], [-1.946, 1.407, -10.092], [-10.068, 1.426, -10.083], [-5.986, 1.411, -10.07], [-14.092, 1.398, -10.016], [0.012, 5.575, -10.055], [-3.956, 5.68, -10.024], [-12.084, 5.676, -10.031], [-8.033, 5.764, -9.87], [-1.994, 2.811, -8.056], [-5.991, 2.844, -8.042], [-10.063, 2.841, -8.043], [-14.057, 2.824, -8.029], [-3.99, 4.253, -8.027], [-12.055, 4.254, -8.027], [-0.002, 4.227, -8.011], [-8.028, 4.227, -7.989], [-12.044, 0.0, -6.022], [-14.051, 1.422, -6.022], [-8.029, 0.0, -6.022], [-10.037, 1.422, -6.022], [-4.015, 0.0, -6.022], [-6.022, 1.422, -6.022], [0.0, 0.0, -6.022], [-2.007, 1.422, -6.022], [-14.051, 2.833, -4.015], [-10.037, 2.833, -4.015], [-6.022, 2.833, -4.015], [-2.007, 2.833, -4.015], [-12.044, 4.245, -4.015], [-8.029, 4.245, -4.015], [-4.015, 4.245, -4.015], [0.0, 4.245, -4.015], [-12.044, 0.0, -2.007], [-14.051, 1.422, -2.007], [-8.029, 0.0, -2.007], [-10.037, 1.422, -2.007], [-4.015, 0.0, -2.007], [-6.022, 1.422, -2.007], [0.0, 0.0, -2.007], [-2.007, 1.422, -2.007], [-14.051, 2.833, 0.0], [-10.037, 2.833, 0.0], [-6.022, 2.833, 0.0], [-2.007, 2.833, 0.0], [-12.044, 4.245, 0.0], [-8.029, 4.245, 0.0], [-4.015, 4.245, 0.0], [0.0, 4.245, 0.0], [-12.044, 0.0, 2.007], [-14.051, 1.422, 2.007], [-8.029, 0.0, 2.007], [-10.037, 1.422, 2.007], [-4.015, 0.0, 2.007], [-6.022, 1.422, 2.007], [0.0, 0.0, 2.007], [-2.007, 1.422, 2.007], [-14.051, 2.833, 4.015], [-10.037, 2.833, 4.015], [-6.022, 2.833, 4.015], [-2.007, 2.833, 4.015], [-12.044, 4.245, 4.015], [-8.029, 4.245, 4.015], [-4.015, 4.245, 4.015], [0.0, 4.245, 4.015], [-12.044, 0.0, 6.022], [-14.051, 1.422, 6.022], [-8.029, 0.0, 6.022], [-10.037, 1.422, 6.022], [-4.015, 0.0, 6.022], [-6.022, 1.422, 6.022], [0.0, 0.0, 6.022], [-2.007, 1.422, 6.022], [-8.027, 4.26, 8.006], [-12.077, 4.252, 8.003], [-0.023, 4.233, 8.037], [-4.003, 4.25, 8.059], [-10.053, 2.877, 8.015], [-6.013, 2.855, 8.034], [-14.088, 2.829, 8.026], [-2.006, 2.796, 8.054], [-8.071, 5.776, 9.925], [-12.053, 5.78, 9.918], [-4.046, 5.694, 10.066], [-16.026, 5.519, 10.136], [-14.116, 1.401, 10.024], [-10.061, 1.492, 10.028], [-1.968, 1.335, 10.058], [-6.033, 1.451, 10.062], [-8.145, 4.255, 11.791], [-12.03, 4.247, 11.768], [-1.938, 2.882, 11.938], [-14.054, 2.882, 11.966], [-4.08, 4.165, 12.036], [-6.196, 2.814, 12.102], [-10.091, 2.778, 12.155], [-16.035, 4.331, 12.338], [-12.339, 4.904, 14.035], [-12.908, 1.878, 14.038], [-8.146, 4.883, 14.09], [-7.502, 1.837, 14.079], [-3.223, 4.844, 14.195], [-2.204, 1.842, 14.152], [-10.195, 1.834, 14.823], [-15.6, 1.911, 14.794], [-4.926, 2.031, 14.994], [-15.699, 4.695, 16.141], [-10.253, 4.702, 16.112], [-12.992, 3.337, 16.257], [-7.483, 3.324, 16.292], [-2.366, 3.323, 16.332], [-13.022, 0.444, 16.28], [-7.458, 0.437, 16.331], [-2.347, 0.422, 16.342], [-4.988, 4.557, 16.463], [-15.671, 1.859, 17.345], [-10.242, 1.931, 17.372], [-4.902, 1.786, 17.443], [-12.948, 1.876, 18.802], [-7.6, 1.869, 18.86], [-2.232, 1.869, 18.892], [-14.246, 4.707, 18.746], [-8.883, 4.68, 18.77], [-3.549, 4.696, 18.802], [-0.944, 4.699, 18.818], [-11.658, 4.69, 18.753], [-6.302, 4.704, 18.848], [-15.592, 1.873, 20.165], [-10.28, 1.873, 20.144], [-4.936, 1.871, 20.205], [-12.948, 3.294, 21.366], [-7.598, 3.326, 21.414], [-2.201, 3.308, 21.438], [-12.961, 0.435, 21.364], [-7.594, 0.425, 21.427], [-2.202, 0.416, 21.439], [-15.61, 4.697, 21.381], [-10.276, 4.716, 21.359], [-4.892, 4.708, 21.412], [-15.613, 1.857, 22.722], [-10.243, 1.894, 22.694], [-4.885, 1.875, 22.724]]}}], "notes_on_the_results": {"notes": ["in cell 1 the two interfaces together are rich in the semiconductor's anions, as the search could choose among a face's endings and add atoms; a real contact with fewer to draw on could have another barrier", "in 1 of its 2 cells the two crystals have mixed, so the interface isn't abrupt: the barrier there is that of the mixed layer found, and not of the contact's own crystal and face, and the interface energy includes the heat of that reaction, as far as this thin cell and short search let it go", "the search could add or remove atoms at the chemical potentials given, as if from a reservoir, and the interface energy includes what that gained; had the two crystals been their only source, with pure elements left over or the alloy's proportions shifted, the same cells would give 1.02 J/m², or less if those elements reacted in turn"]}, "run_times": ["structure search with the learned potential PET-MAD, 2 runs (121 to 179 atoms): 378 to 732 s each on 16 vCPUs (Intel Xeon).", "r²SCAN relaxation in our DFT code, 2 runs (121 to 179 atoms): 337 to 531 s each on 16 vCPUs (AMD EPYC).", "r²SCAN single point in our DFT code (121 atoms): 816 s on 16 vCPUs (AMD EPYC).", "r²SCAN single point in our DFT code (179 atoms): 298 s on 60 vCPUs (AMD EPYC)."]}